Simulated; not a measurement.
{"formula": "YPdBi", "space_group": "F-43m", "property": "relaxed structure and formation energy", "method": {"name": "r²SCAN", "program": "dft", "known_error": "On compounds other than oxides and halides in our tests, it missed measured formation enthalpies by 0.06 eV per atom and volumes by 1.6% on average."}, "notes": ["A learned potential took the relaxation's first steps, and DFT finished it. No distortion of lower symmetry was looked for, except any that an order of spins or orbitals brings, so the crystal may be unstable against one.", "The values with spin–orbit coupling rest on a further run, with no atom moved. All the others leave it out. In our tests on four compounds of Pb, formation energies lay 0.12 eV per atom below measured enthalpies on average without the coupling, and 0.03 below with it.", "The hull is built from a list of measured and predicted phases of these elements, in the same method. Most of those were relaxed by a learned potential and then loosely by DFT, which in a few left the potential's cell as it was.", "In our tests the cohesive energies of 22 transition metals missed by 0.4 eV per atom on average, and a compound carries its elements' errors in proportion.", "Without spin–orbit coupling, which lowers free atoms of Tl, Pb, Bi and Po, the cohesive energy is too high.", "Our list of phases has no other structure of this formula, so none was compared.", "Its two gaps alone don't show whether spin–orbit coupling has inverted the bands.", "Without spin–orbit coupling, the gap in r²SCAN of a compound of Pb, Bi or Po can be far wider than the real one, as it is in PbTe and Bi₂Te₃.", "With spin–orbit coupling a gap in r²SCAN is usually too narrow, unless the bands are inverted, so it needn't be nearer the real one than the gap without."], "caution": "Some of these results are doubtful; see the notes after them.", "structure": {"cell": {"a": 6.686}, "sites": [["Y", "4a", 0, 0, 0], ["Pd", "4c", 0.25, 0.25, 0.25], ["Bi", "4b", 0.5, 0.5, 0.5]], "relaxed_in": "r²SCAN", "before_relaxation": {"source": "a calculated one from the Materials Project", "space_group": "F-43m", "cell": {"a": 6.694}, "sites": [["Y", "4a", 0, 0, 0], ["Pd", "4c", 0.25, 0.25, 0.25], ["Bi", "4b", 0.5, 0.5, 0.5]]}}, "values": {"formation_energy_eV_per_atom": -1.052, "energy_above_hull_meV_per_atom": 0, "cohesive_energy_eV_per_atom": 4.55, "band_gap_eV": 0.18, "gap_is_direct": true, "least_direct_gap_eV": 0.18, "density_g_per_cm3": 8.98, "volume_Å3_per_atom": 24.91, "magnetic_order": "none", "formation_energy_with_spin_orbit_eV_per_atom": -1.012, "band_gap_with_spin_orbit_eV": 0.06, "least_direct_gap_with_spin_orbit_eV": 0.09, "dimensions_of_bonding": 3, "is_polar": false, "nearest_neighbours_Å": {"Pd–Bi": 2.9, "Y–Pd": 2.9}, "neighbours": {"Y": "4 Pd at 2.90 Å and 6 Bi at 3.34 Å", "Pd": "4 Y at 2.90 Å and 4 Bi at 2.90 Å", "Bi": "4 Pd at 2.90 Å and 6 Y at 3.34 Å"}, "lowest_mixture_of_other_formulas": [{"formula": "YBi", "space_group": "Fm-3m", "share_of_atoms": 0.5, "formation_energy_eV_per_atom": -1.128, "structure_is_from": "the Materials Project"}, {"formula": "YPd3", "space_group": "Pm-3m", "share_of_atoms": 0.333, "formation_energy_eV_per_atom": -0.883, "structure_is_from": "the Materials Project"}, {"formula": "PdBi", "space_group": "P6_3/mmc", "share_of_atoms": 0.167, "formation_energy_eV_per_atom": -0.298, "structure_is_from": "the Materials Project"}], "energy_above_that_mixture_meV_per_atom": -144}, "measured": ["Measured: band gap 0.1 eV (4.6 K, scanning tunnelling spectroscopy)."], "notes_on_the_results": {"notes": ["With a gap as narrow as this crystal's, r²SCAN can put the wrong valley lowest, as it does in Ge.", "The formation energy is relative to hcp Y (ferromagnetic in r²SCAN, unlike the real metal; the moments lower it by about 40 meV per atom), fcc Pd (ferromagnetic in r²SCAN, unlike the real metal; the moments lower it by about 10 meV per atom) and rhombohedral Bi.", "The relaxed crystal is itself among the listed phases, one from the Materials Project, and the Materials Project or the COD lists a sample in its space group.", "No moments survive from a start with parallel spins.", "The band gap is direct, at Γ."]}, "run_times": {"relaxation_and_ground_state": ["r²SCAN single point, 5 runs (3 atoms): from 2 s (6×6×6 k-mesh, light settings) to 6 s (5×5×5 k-mesh, spin-polarised) on 4 vCPUs (Intel Xeon), summing to 17 s.", "r²SCAN relaxation (3 atoms, 6×6×6 k-mesh, 4 steps): 6 s on 4 vCPUs (Intel Xeon).", "r²SCAN single point with band energies, 3 runs (3 atoms, 7×7×7 k-mesh): from 2 s (bands at 2 k-points) to 5 s (bands at 68 k-points) on 4 vCPUs (Intel Xeon), summing to 10 s.", "r²SCAN+SOC single point with band energies, 2 runs (3 atoms, 6×6×6 k-mesh): 12 s (bands at 8 k-points) and 28 s (with a search for the band edges) on 4 vCPUs (Intel Xeon).", "Together these used 4.9 vCPU-minutes."]}}